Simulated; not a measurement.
{"formula": "Ba3Tl4Sb4", "space_group": "Immm", "property": "optical response and colour of a metal", "method": {"name": "r²SCAN+rVV10", "program": "dft", "known_error": "In our tests on 21 metals, its reflectance near 633 nm missed the measured one by 4 percentage points in the median, but by 19 to 28 in copper, TiN and AuAl₂, and in an earlier test by 38 in VN."}, "notes": ["The spectrum is that of independent particles, without local fields or spin–orbit coupling. The free electrons' damping isn't calculated, but taken as 0.1 eV. The transitions between bands are smeared by 0.1 eV, and their lifetimes, which would smooth peaks and dips, are left out.", "A reflectance is a flat surface's at normal incidence, and the colour is that of its mirror reflection in daylight. They and ε are means over polarisations. The film is free-standing and has that mean ε, and the sunlight is AM1.5G. The sphere is far smaller than the wavelength, and a value for a range is a mean over photon energy.", "The lowest plasmon is taken as the first energy at which ε₁ rises through zero with an ε₂ under 2, or under 5 if that zero is sharp. The strongest peak of energy loss can lie far higher. Over 8 eV ε₁ often grazes zero, so the plasmon can be many eV wide, and another zero could have counted. Its energy hasn't been tested against measurement."], "values": {"unscreened_plasma_energy_of_free_electrons_eV": 2.46, "least_unscreened_plasma_energy_over_polarisations_eV": 1.92, "polarisation_of_plasmon_and_onset": "along a", "lowest_plasmon_eV": 10.34, "interband_onset_eV": null, "reflectance_percent": {"450 nm": 50, "550 nm": 49, "633 nm": 52, "650 nm": 51}, "permittivity_at_633_nm": {"ε1": 8.0, "ε2": 23}, "interband_ε2": {"0.5 eV": 22, "0.75 eV": 20, "1 eV": 17, "1.25 eV": 16, "1.5 eV": 16, "2 eV": 22, "3 eV": 16, "5 eV": 6.1}, "colour_CIELAB": {"L*": 76, "a*": 2, "b*": 0, "C*": 2}, "sunlight_absorbed_by_an_opaque_piece_percent": 51, "daylight_through_a_10_nm_film_percent": 23, "width_of_hyperbolic_range_eV": 0.04, "absorption_of_a_small_sphere_in_water_um2_per_um3": {"400 to 700 nm": 13, "700 to 1350 nm": 5.1}, "mean_interband_ε2_from_800_to_2500_nm": 18}, "structure": {"cell": {"a": 4.752, "b": 9.664, "c": 16.611}, "sites": [["Ba", "2a", 0, 0, 0], ["Ba", "4j", 0.5, 0, 0.3861], ["Tl", "8l", 0, 0.3025, 0.3246], ["Sb", "4h", 0, 0.2195, 0.5], ["Sb", "4i", 0, 0, 0.2205]], "relaxed_in": "r²SCAN+rVV10", "starting_structure": "a calculated one from the Alexandria database"}, "ground_state": {"method": "r²SCAN+rVV10", "program": "dft", "energy_above_hull_meV_per_atom": 5, "magnetic_order": "none"}, "notes_on_the_results": {"notes": ["The free electrons' plasma energy is 2.46 eV (2.9 along a, 2.4 along b and 1.9 along c). The plasmon is given for light polarised along a, where the crystal conducts best. That polarisation's ε₁ first rises through zero at 0.86 eV, but with an ε₂ of 12 that is too damped to count as a plasmon. The lowest zero that is sharp, or has little loss, is the plasmon at 10.34 eV.", "Up to 8 eV, the mean ε₂ of the transitions between bands has a local peak of 23 at 2.0 eV. For light polarised along a, the ε₂ of the transitions between bands is already over 1 at 0.3 eV, the lowest energy that is looked at, so no onset is given. A clear window, in which it stays under 1 just above the plasmon, is looked for only where the plasmon lies under 5 eV.", "At 633 nm, depending on the polarisation, it reflects 48% along a, 56% along b and 51% along c, a contrast of 8 points.", "The absorption of a small sphere of it in water has no strong, clear peak between 0.5 and 5 eV, but rises to 89 μm² per μm³ by 5 eV. The sphere's plasmon needs ε₁ near −3.5 and a small ε₂.", "From 2.19 eV to 3.04 eV, ε₁ is negative for one polarisation and positive for another, and that is the widest of several such stretches. But to count as hyperbolic it has to be larger in size than ε₂ in both, and no such range is 0.05 eV wide. Within that stretch it comes nearest at 2.89 eV, where ε is 1.5 + 16i along a, −1.4 + 17i along b and −1.1 + 17i along c."]}, "run_times": {"this_property": ["r²SCAN+rVV10 single point with independent-particle optics (11 atoms, 192 k-points, 96-point k-mesh for the optics, 188 bands, k·p interpolation between the k-points): 70 s on 16 vCPUs (Intel Xeon)."]}}